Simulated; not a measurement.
{"subject": "Diffusion of one K adatom on Cu(100)", "series": ["Adatoms on Cu(100), in which the adatom changes", "K adatoms on metals' fcc (100) faces, in which the substrate's metal changes"], "substrate": "The cell has Cu₈₀ and one adatom, in 10.07 × 10.07 Å at 90°, and is 22.6 Å high. It was cut from the fcc crystal (a = 3.561 Å in r²SCAN+rVV10), with close-packed rows along x, and its lowest 32 atoms are held. The clean slab was relaxed in each semilocal method, also from one random shake, which found nothing lower by over 0.02 eV. No other reconstruction was tried, whatever the real face does.", "method": {"r²SCAN+rVV10": "Plane-wave PAW in the DFT code, with a cutoff of 450 eV (the middle of a smooth one), 3 × 3 k-points centred on Γ, Gaussian smearing of 0.15 eV extrapolated to zero, and a dipole correction. Sites and saddles were run without spin, unless a test of each found a lower magnetic state. Each site and saddle is converged to 0.03 eV/Å on DFT's own forces, and each saddle's DFT curvature along its path is negative or nearly zero, unless a doubt says otherwise. Forces had an SCF tolerance of 1e-6 eV an atom, which is looser than the default. Each energy had the default, and the program's search for lower electronic states.", "PBEsol": "Converged in the same way at its own lattice constant (+0.1%), with a cutoff of 420 eV. Its points began at r²SCAN+rVV10's, and it had no search of its own for other sites or paths.", "RPBE": "Converged in the same way at its own lattice constant (+3.2%), with a cutoff of 420 eV. r²SCAN+rVV10's points didn't give its barriers, so it had a search of its own, from those paths.", "search": "The learned potential PET-MAD-S v1.6.0, corrected to this case's 11 r²SCAN+rVV10 points, proposed the structures. From 5 unlike places it found 1 site and traced 1 path between sites, and 6 exchanges with one surface atom, of which DFT followed the lowest if it came within about 0.6 eV of the hops. Every energy here is DFT's, but which sites a saddle joins, and the stability of each point in other directions, rest on that corrected potential. An exchange that DFT didn't follow can still end far below the adatom's lowest site.", "left_out": "The energies have no zero-point or thermal part, and no spin–orbit coupling. The cell is neutral, and the surface has no defects but those named."}, "known_errors": ["Against 87 measured barriers on flat faces, mostly of metals, r²SCAN+rVV10's median error is 26% (0.08 eV), more often too high than too low, which misses our mark of 20%. Between cases that share an adatom or a substrate and differ by over 0.1 eV, it has the right order in 169 of 186 pairs, with a mean error of 47% of the mean difference. The measurements have errors too, and those of different laboratories sometimes differ severalfold. On the 67 that all three have, the median errors are 25% in r²SCAN+rVV10, 26% in PBEsol and 19% in RPBE.", "Against 26 measured adsorption energies of metal atoms, nearly all on metals, r²SCAN+rVV10's median error is 26% (0.53 eV; always guessing the measured median gives 15%), and it binds too strongly in 21. That misses our mark of 10%.", "A harder search from other starts, begun on another potential, was made for 24 random cases of this sort. It changed none of 31 barriers by over 0.03 eV, and 2 more had a value in only one of the searches. Rearranged structures are only met by chance, and it met one over 0.1 eV below the usual search's lowest in 1 of those cases. In one its lowest site was 1.6 eV (20%) higher.", "In 15 random cases on flat metals, two more layers with a finer k-mesh and more vacuum changed barriers by a mean of 0.01 eV (2% of their mean size) and at most 0.03 eV, and adsorption energies by a mean of 0.04 eV (1% or less of their mean size) and at most 0.14 eV. In 1 case the larger cell gave no barrier. In one more the two cells' lowest sites were unlike structures, 2.8 eV apart.", "In 11 random cases on flat metals, a wider cell changed barriers by a mean of 0.01 eV (3% of their mean size) and at most 0.07 eV, and adsorption energies by a mean of 0.04 eV (1% of their mean size) and at most 0.11 eV. In one more the two cells' lowest sites were unlike structures, 1.1 eV apart."], "meanings": "An adsorption energy is from the clean slab and the free atom, and is negative where the atom binds. A barrier for hopping is the highest saddle on the lowest route that was found from the adatom's lowest site to a copy of it, less that site's energy. A structure counts as rearranged, and not as a site, if an atom of the slab has left its place, or if the adatom lies over 2 Å below where it would touch the slab from above (by covalent radii).", "doubts": ["Some of these results are doubtful; see the notes after them."], "energies_eV": {"barrier for hopping, in the easiest direction": {"r²SCAN+rVV10": 0.032, "PBEsol": 0.036, "RPBE": 0.032}, "adsorption energy": {"r²SCAN+rVV10": -2.316, "PBEsol": -2.206, "RPBE": -1.738}}, "agreement_between_methods": ["The barrier for hopping spans 0.004 eV among these 3 methods, or 12% of their mean size.", "The adsorption energy spans 0.578 eV among these 3 methods, or 28% of their mean size.", "They agree on the sign of each energy that more than one of them gives."], "rates_per_second": {"about": "At 25, 100, 250 and 400 °C, for crossing one copy of that saddle from the site that its barrier counts from, by transition-state theory with no tunnelling or recrossing. Every method takes r²SCAN+rVV10's prefactors, which treat the adatom alone, on a held slab, as a quantum harmonic oscillator. The prefactors haven't been checked against measurements, and an error of 0.1 eV in a barrier changes a rate 49-fold at 25 °C and 5.6-fold at 400 °C.", "hopping, in the easiest direction": {"prefactor": "1.0e12, 1.0e12, 1.0e12, 1.0e12 (from vibrations of 0.9, 0.9 and 3.6 THz at the site, and 0.8 and 3.7 THz across the saddle)", "note": "The barrier is under 3 kT from 25 °C in r²SCAN+rVV10, PBEsol and RPBE. The motion is then no longer by separate hops, and the rate is only a scale.", "r²SCAN+rVV10": "3.0e11, 3.8e11, 5.1e11, 6.0e11", "PBEsol": "2.6e11, 3.4e11, 4.7e11, 5.6e11", "RPBE": "3.0e11, 3.8e11, 5.1e11, 6.0e11", "fastest_over_slowest": "1.2, 1.1, 1.1, 1.1"}}, "routes_in_r²SCAN+rVV10": {"barrier for hopping, in the easiest direction": "Routes of this height span the whole plane. On the corrected potential one of them has 1 move, of 2.5 Å, and advances by (2.5, 0.0) Å."}, "sites_and_saddles_in_r²SCAN+rVV10": {"lowest site": {"place": "a fourfold hollow", "nearest_neighbours_A": "1 Cu at 3.23, 2 Cu at 3.27, 1 Cu at 3.31", "height_over_the_clean_slab's_outermost_atom_A": 2.72, "most_displaced_atom_of_the_slab": "Cu, by 0.03 Å", "adatom's_Bader_charge_e": 0.83, "adatom's_Hirshfeld_moment_muB": 0.0, "change_in_the_work_function_eV": -1.87, "atoms_around_the_adatom_A": "K 0.00 0.00 0.00; Cu 1.20 1.20 -2.75; Cu -1.31 1.20 -2.74; Cu 1.20 -1.31 -2.74; Cu -1.31 -1.31 -2.74; Cu -0.06 -0.06 -4.48"}, "saddle of the hop": {"energy_over_the_lowest_site_eV": 0.032, "place": "0.3 Å from a bridge", "nearest_neighbours_A": "1 Cu at 2.98, 1 Cu at 3.20", "height_over_the_clean_slab's_outermost_atom_A": 2.75, "most_displaced_atom_of_the_slab": "Cu, by 0.09 Å", "adatom's_Bader_charge_e": 0.84, "adatom's_Hirshfeld_moment_muB": 0.0, "change_in_the_work_function_eV": -1.9, "adatom's_rough_share_of_the_motion_along_the_path": 0.99, "atoms_around_the_adatom_A": "K 0.00 0.00 0.00; Cu 0.01 0.94 -2.83; Cu 0.01 -1.58 -2.78; Cu -2.49 0.92 -2.74; Cu 2.51 0.92 -2.74; Cu -2.49 -1.58 -2.73; Cu 2.51 -1.58 -2.73"}}, "in_the_other_searches": {"RPBE": {"lowest site": {"place": "a fourfold hollow", "nearest_neighbours_A": "1 Cu at 3.34, 2 Cu at 3.37, 1 Cu at 3.41", "size_of_the_adatom's_moment_muB": 0.0}, "saddle of the easiest hop": {"place": "a bridge", "nearest_neighbours_A": "1 Cu at 3.15, 1 Cu at 3.20", "size_of_the_adatom's_moment_muB": 0.0}}}, "clean_surface": {"work_function_eV": {"r²SCAN+rVV10": 4.6, "PBEsol": 4.63, "RPBE": 4.31}, "top_layer's_d_band_centre_from_the_Fermi_level_eV": {"r²SCAN+rVV10": {"Cu": -2.51}}}, "free_atom": {"moment_muB": {"r²SCAN+rVV10": 1.0, "PBEsol": 1.0, "RPBE": 1.0}}, "notes_on_the_results": {"doubts": ["At the saddle of the hop the curvature along the estimated path is +0.23 eV/Å² in RPBE, so it may be a shallow dip beside a slightly higher saddle."]}, "run_times": ["r²SCAN+rVV10 relaxation of a bulk metal in the DFT code (1 atoms): 8 s on 8 vCPUs (AMD EPYC).", "r²SCAN+rVV10 relaxation of a clean slab (80 atoms): 375 s on 16 vCPUs (AMD EPYC).", "search for sites and paths on the learned potential PET-MAD-S v1.6.0 (81 atoms): 436 s on 8 vCPUs (AMD EPYC).", "r²SCAN+rVV10 single points that steer the search in the DFT code, 2 runs (81 atoms): 53 to 117 s each on 16 vCPUs (AMD EPYC).", "search for sites and paths on the learned potential PET-MAD-S v1.6.0, corrected to the DFT points so far, 10 runs (81 atoms): 61 to 658 s each on 8 vCPUs (AMD EPYC).", "r²SCAN+rVV10 points that settle a minimum, and its search for lower states, in the DFT code (81 atoms): 357 s on 16 vCPUs (AMD EPYC).", "r²SCAN+rVV10 points that settle a saddle, and its search for lower states, in the DFT code (81 atoms): 424 s on 16 vCPUs (AMD EPYC).", "r²SCAN+rVV10 single point of a clean slab, with the search for lower states, in the DFT code (80 atoms): 395 s on 16 vCPUs (AMD EPYC).", "r²SCAN+rVV10 states of a free atom in the DFT code (1 atoms): 30 s on 8 vCPUs (AMD EPYC).", "r²SCAN+rVV10 single points for the adatom's vibrations in the DFT code, 2 runs (81 atoms): 150 to 162 s each on 16 vCPUs (AMD EPYC).", "PBEsol relaxation of a bulk metal in the DFT code (1 atoms): 7 s on 8 vCPUs (AMD EPYC).", "PBEsol relaxation of a clean slab, 2 runs (80 atoms): 21 to 191 s each on 16 vCPUs (AMD EPYC).", "PBEsol single point of a clean slab, with the search for lower states, in the DFT code (80 atoms): 195 s on 16 vCPUs (AMD EPYC).", "PBEsol states of a free atom in the DFT code (1 atoms): 10 s on 8 vCPUs (AMD EPYC).", "PBEsol points that settle a minimum, and its search for lower states, in the DFT code (81 atoms): 189 s on 16 vCPUs (AMD EPYC).", "PBEsol points that settle a saddle, and its search for lower states, in the DFT code (81 atoms): 255 s on 16 vCPUs (AMD EPYC).", "RPBE relaxation of a bulk metal in the DFT code (1 atoms): 6 s on 8 vCPUs (AMD EPYC).", "RPBE relaxation of a clean slab, 2 runs (80 atoms): 19 to 221 s each on 16 vCPUs (AMD EPYC).", "RPBE single point of a clean slab, with the search for lower states, in the DFT code (80 atoms): 235 s on 16 vCPUs (AMD EPYC).", "RPBE states of a free atom in the DFT code (1 atoms): 11 s on 8 vCPUs (AMD EPYC).", "RPBE points that settle a minimum, and its search for lower states, in the DFT code, 2 runs (81 atoms): 206 to 245 s each on 16 vCPUs (AMD EPYC).", "RPBE points that settle a saddle, and its search for lower states, in the DFT code, 2 runs (81 atoms): 252 to 324 s each on 16 vCPUs (AMD EPYC).", "RPBE single points that steer the search in the DFT code, 2 runs (81 atoms): 27 to 63 s each on 16 vCPUs (AMD EPYC)."]}